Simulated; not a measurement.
{"property": "binding of a point defect to a dislocation", "host": "BP", "host_structure": "zinc-blende", "dislocation": "30° Shockley partial", "burgers_vector": "1/6⟨112⟩, 1.85 Å long", "line": "⟨110⟩", "glide_plane": "{111}", "core": "B core", "form": "glide set, with its core atoms paired along the line", "defect": "Cr in place of B", "series": ["Substitutes for B, and its vacancy, at the 30° Shockley partial (B core) in BP, by defect", "Cr in place of B at the dislocations of BP, by dislocation"], "definition": "The defect's energy in the perfect crystal less that at its best place found at the core, each over the same cell without it, so that a positive value means attraction. The defect is defined by the atoms added and removed, and may take any shape. The main value has the Fermi level at the middle of each method's own gap, and on each side the charge that HSE06 makes stable there, among those found. The cores' own bands keep their filling.", "cell": "A periodic cell of 576 atoms, 12.8 Å long along the line, has two straight dislocations of opposite sign, joined by a ribbon of intrinsic stacking fault. Each lies 15 Å from the nearest other, and the cell was strained to cancel its mean stress, except along the line. The two cores are chemically unlike, and can carry opposite charges, which shifts each one's electrostatic potential. One dislocation takes the defect.", "method": "Plane-wave PAW DFT in our DFT code, at 0 K, with no vibrations or spin–orbit coupling. Every run has a cutoff of 330 eV (the middle of its fade, and below the program's default for many elements) and Gaussian smearing of 0.01 eV. r²SCAN relaxed the structures, at its own lattice. The values in HSE06 and a dielectric-dependent r²SCAN hybrid (11.4% exact exchange, which is 1/ε∞ in r²SCAN) are single points on those. Each supercell's energy follows our DFT code's search for lower electronic states, magnetic ones included. The reference is a perfect supercell of 576 atoms with the same length along the line. Forces are under 0.02 eV/Å, at the k-point (¼, ¼, ¼). Charged cells have Kumagai and Oba's correction, with r²SCAN's static permittivity (a mean of 8.8), and the two cells are aligned by the potential at the atoms farthest from the cores. A charge counts only where our own test finds its carriers bound to the defect, and not spread through the cell or along a core. A carrier that only a hybrid's own relaxation would trap is missed.", "search": "At the core the learned potential PET-OMat made 62 relaxations, from unlike sites and from random leaps. At each charge of the main search another learned potential relaxed 42 starts. DFT relaxed 10 structures: the lowest of those and some sites picked for their strain or bonding, and at other charges its own lowest and some with a bond opened. The perfect crystal was searched likewise, with 6 in DFT.", "known_errors": "This kind of calculation missed its small check against measurements. In Si, r²SCAN binds neutral O 44% and neutral B 90% more strongly than measured, and neutral Au 53% more weakly, though measurements average over sites. A weaker check of sites, mostly against images of nitride alloys, passed with 9 of 10: in eight cases in GaN, AlN and diamond (four from one experiment) r²SCAN puts the solute on the observed side of the core, as its size alone would, and in GaN it picks the dislocation that gathers more Al, but not the one that gathers more Mg. Binding energies in other hosts, and the charge levels, are unchecked. In 15 repeats, a cell with 1.8 times the atoms changed r²SCAN's binding by 0.025 eV (3%) on average, and by up to 0.08 eV (20%) for a charged dopant in GaAs. In 5, a longer line changed it by 0.016 eV (1%) on average. In 29 random cases, two searches from different seeds, one twice as wide and neither with exchanges of atoms, gave main values within 0.05 eV in 25. For a vacancy and an interstitial in SiC they differed by 0.6 and 0.7 eV (19 and 66%). In 6 cases the energy at some charge differed by over 0.1 eV, so the other charges and the levels are less sure. On 67 bindings in 14 semiconductors, r²SCAN in VASP differed by 0.024 eV (2%) on average, and at most by 0.18 eV (43%), for Cu in InP. That leaves out five in which VASP ended in another spin state, and those in which it gave no value. In 58 tests of r²SCAN, PBEsol and RPBE on small cells, these settings gave forces within 0.5% of those at 600 eV with the default cores.", "charge": {"at_the_core": 0, "in_the_perfect_crystal": 0}, "binding_energy_eV": {"r²SCAN": 1.81, "HSE06": 1.78, "dielectric-dependent r²SCAN hybrid": 1.81}, "agreement": "All find attraction. They span 0.03 eV, or 2% of their mean size.", "by_charge": {"+1": {"r²SCAN at the core": "3 B + 4 P at 2.12–2.46 Å, 2.0 μB", "r²SCAN in the perfect crystal": "4 P at 2.20 Å, 2.0 μB", "binding_eV": {"r²SCAN": 1.93, "HSE06": 2.04}}, "0": {"r²SCAN at the core": "3 B + 4 P at 2.12–2.50 Å, 3.0 μB", "r²SCAN in the perfect crystal": "4 P at 2.18–2.23 Å, 3.0 μB", "binding_eV": {"r²SCAN": 1.81, "HSE06": 1.78}}, "−1": {"r²SCAN at the core": "changes the other dislocation's bonds, probably by passing carriers to it", "r²SCAN in the perfect crystal": "4 P at 2.20–2.25 Å, 4.0 μB"}}, "charge_levels": {"about": "Transitions between the charges that count, in eV above the perfect crystal's valence edge, so with no shallow, hydrogen-like ones. HSE06 has only the charges that r²SCAN makes stable, or nearly so, in or near its gap, at the core or in the crystal. The core's are given only within the window in which the clean core stays neutral, as judged by the clean array's bands and by opening a bond to trap two carriers.", "r²SCAN": {"crystal's_gap": 1.42, "in_the_perfect_crystal": {"+1/0": 0.59, "0/−1": 1.38}, "window": [0.15, 1.15], "at_the_core": {"+1/0": 0.71}, "binding_eV_with_the_Fermi_level_at_the_window's_ends": [1.93, 1.81]}, "HSE06": {"crystal's_gap": 1.96, "in_the_perfect_crystal": {"+1/0": 0.63, "0/−1": 1.58}, "window": [0.16, 1.69], "at_the_core": {"+1/0": 0.89}, "binding_eV_with_the_Fermi_level_at_the_window's_ends": [2.04, 1.67]}}, "by_place": {"about": "r²SCAN's binding at each unlike place that it relaxed, with the charge 0 there and in the perfect crystal.", "columns": ["x from the core's middle (Å)", "y", "the clean site's volume (% over the crystal's)", "nearest atoms", "binding (eV)"], "rows": [[-0.3, 0.8, -3.9, "3 B + 4 P at 2.12–2.50 Å", 1.81], [0.4, 0.6, -3.3, "2 B + 4 P at 2.16–2.51 Å", 1.7], [1.3, -2.2, 6.6, "4 P at 2.22–2.28 Å", 1.6], [-0.5, 2.8, -6.2, "4 P + 2 B at 2.15–2.46 Å", 0.44], [-8.3, 8.2, 0.0, "4 P at 2.18–2.23 Å", 0.02, "between the dislocations"]]}, "structures_in_r²SCAN": {"about": "Of the main states. Atoms are given in Å from the guest, with z along the line, and at the core y normal to {111}. The crystal's nearest neighbours are 1.96 Å apart. A Löwdin charge depends on its basis, and suits only a comparison of the two places.", "clean_core": {"period_ang": 6.42, "in_6.42_ang_of_line": {"rings_of_3_4_5_or_7_atoms": {"5": 3}, "atoms_without_their_four_usual_neighbours": {"B bonded to 1 B and 3 P": 2}}, "shortest_and_longest_bonds_ang": {"B–P": [1.9, 2.07], "B–B": [1.89, 1.89]}, "least_and_greatest_bond_angle_deg": [88, 128]}, "at_the_core": {"ang_from_the_core's_middle": 0.8, "side": "the extra half-plane's (compressed)", "clean_site's_Voronoi_volume_percent_over_the_crystal's": -3.9, "clean_site's_neighbours": {"B": 1, "P": 3}, "electron's_potential_energy_at_the_clean_site_over_the_far_atoms'_eV": 0.74, "nearest_atoms": "3 B + 4 P at 2.12–2.50 Å", "ang_off_its_site": 0.59, "host_atoms_that_moved_over_0.3_bonds": 0, "Lowdin_charge_e": 0.72, "moment_added_to_the_cell_muB": 3.0, "guest's_Hirshfeld_moment_muB": 2.46, "atoms": ["Cr 0.00 0.00 0.00", "B 0.44 -0.23 -2.06", "P 0.41 1.83 1.16", "P -1.31 -1.05 1.51", "B -2.23 -0.37 -0.22", "P 2.01 -0.99 0.59", "B -0.52 2.35 -0.48", "P -1.26 -1.04 -1.89", "P 0.41 1.65 -2.15", "P -2.33 1.61 -0.34", "B 3.07 -0.38 -0.92", "B 2.24 2.35 0.94", "P 2.07 -1.02 -2.53", "B 1.82 -2.97 0.41"]}, "in_the_perfect_crystal": {"nearest_atoms": "4 P at 2.18–2.23 Å", "ang_off_its_site": 0.21, "host_atoms_that_moved_over_0.3_bonds": 0, "Lowdin_charge_e": 0.71, "moment_added_to_the_cell_muB": 3.0, "guest's_Hirshfeld_moment_muB": 2.52, "relaxation_volume_from_the_cell's_pressure_ang3": 13.7, "atoms": ["Cr 0.00 0.00 0.00", "P 0.99 -0.98 1.68", "P -0.12 2.17 -0.21", "P 0.91 -0.85 -1.85", "P -2.05 -0.85 -0.15", "B -0.07 -0.15 3.11", "B -1.02 2.55 1.48", "B 1.81 2.54 -0.15", "B 2.75 -0.15 1.49", "B -2.88 -0.13 1.48", "B 2.73 -0.13 -1.75", "B -1.05 2.60 -1.82", "B -0.08 -0.13 -3.37", "B 0.89 -2.88 1.53", "B -2.88 -0.13 -1.76", "B -1.94 -2.79 -0.13", "B 0.87 -2.79 -1.75"]}}, "run_times": ["r²SCAN relaxation of the host alone in the dipole's cell, with a search for lower electronic states, in our DFT code (576 atoms): 23 s on one H100.", "a search of a defect's sites and shapes, with the learned potential PET-OMat, 2 runs (576 atoms): 313 to 356 s each on 16 vCPUs (AMD EPYC 9755).", "r²SCAN relaxation of the defect in the dipole's cell, with a search for lower electronic states, in our DFT code, 10 runs (576 atoms): 33 to 50 s each on one H100.", "relaxations with a learned potential, and not DFT, 6 runs (576 atoms): 3 to 17 s each on one shared H100.", "r²SCAN relaxation of the host after the guest has left, in the dipole's cell, with a search for lower electronic states, in our DFT code, 2 runs (576 atoms): 19 to 20 s each on one H100.", "HSE06 single point of the defect in the dipole's cell, with a search for lower electronic states, in our DFT code, 2 runs (576 atoms): 63 to 90 s each on one H100.", "HSE06 single point of the host alone in the dipole's cell, with a search for lower electronic states, in our DFT code (576 atoms): 33 s on one H100.", "r²SCAN relaxation of carriers that the clean core traps, in the dipole's cell, with a search for lower electronic states, in our DFT code, 2 runs (576 atoms): 23 to 29 s each on one H100.", "dielectric-dependent r²SCAN hybrid single point of the defect in the dipole's cell, with a search for lower electronic states, in our DFT code (576 atoms): 72 s on one H100.", "dielectric-dependent r²SCAN hybrid single point of the host alone in the dipole's cell, with a search for lower electronic states, in our DFT code (576 atoms): 44 s on one H100.", "r²SCAN relaxation of the host alone in the perfect supercell, with a search for lower electronic states, in our DFT code (576 atoms): 20 s on one H100.", "r²SCAN relaxation of the defect in the perfect supercell, with a search for lower electronic states, in our DFT code, 6 runs (576 atoms): 30 to 52 s each on one H100.", "HSE06 single point of the defect in the perfect supercell, with a search for lower electronic states, in our DFT code, 3 runs (576 atoms): 43 to 83 s each on one H100.", "HSE06 single point of the host alone in the perfect supercell, with a search for lower electronic states, in our DFT code (576 atoms): 32 s on one H100.", "dielectric-dependent r²SCAN hybrid single point of the defect in the perfect supercell, with a search for lower electronic states, in our DFT code (576 atoms): 98 s on one H100.", "dielectric-dependent r²SCAN hybrid single point of the host alone in the perfect supercell, with a search for lower electronic states, in our DFT code (576 atoms): 41 s on one H100."]}